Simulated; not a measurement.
{"formula": "La2MgCo2", "space_group": "Immm", "property": "altermagnetism and spin splitting", "method": {"name": "r²SCAN", "program": "dft", "known_error": "Its classing of a given order agreed with a second analysis for all 137 antiferromagnets in our tests, so it is as sure as the calculated order and structure."}, "notes": ["The remaining notes are on the crystal's structure and ground state.", "r²SCAN puts the magnetic metals Cr, Fe and Co too low in energy beside many of their compounds, so one that has been made can seem unstable, most of all where that element is among its competing phases.", "r²SCAN can give a metal moments that are too large, or that the real one lacks, and can choose the wrong order."], "caution": "The crystal's structure or ground state is in some doubt; see the notes after the results.", "structure": {"cell": {"a": 4.411, "b": 5.869, "c": 8.865}, "sites": [["La", "4i", 0, 0, 0.2957], ["Mg", "2b", 0, 0.5, 0.5], ["Co", "4g", 0, 0.3095, 0]], "relaxed_in": "r²SCAN", "starting_structure": "a guess, made by putting other elements into a known structure and scaling its cell"}, "values": {"is_altermagnet": false, "largest_spin_moment_within_a_sphere_μB": 1.41}, "ground_state": {"method": "r²SCAN", "program": "dft", "energy_above_hull_meV_per_atom": 138, "magnetic_order": "antiferromagnetic"}, "notes_on_the_results": {"notes": ["In the calculated order, spins are parallel out to 2.24 Å, and opposed in all of the Co–Co pairs at 3.63 Å and in all at 4.41 Å. The real crystal's pattern can be another.", "It isn't an altermagnet, since a translation takes one spin's atoms to the other's, which makes the two spins' bands the same at every k-point. None of the orders that were searched is one.", "The remaining notes are on the crystal's structure and ground state.", "Another structure of this formula, one from Alexandria in space group Cmmm, lies 83 meV per atom below the crystal.", "In its magnetic order, a distortion strains the crystal by up to 2.0% and shifts atoms by up to 0.09 Å, which is averaged out in the structure that is given."]}}